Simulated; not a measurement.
{"formula": "CsLiCu2I4", "space_group": "I222", "property": "relaxed structure and formation energy", "method": {"name": "r²SCAN+rVV10", "program": "our DFT code"}, "notes": ["A learned potential took the relaxation's first steps, and DFT finished it. No distortion of lower symmetry was looked for, except any that an order of spins or orbitals brings, so the crystal may be unstable against one.", "The values with spin–orbit coupling rest on a further run, with no atom moved. All the others leave it out. In our tests on six compounds, our DFT code and VASP differed by 0.01 eV per atom on average in the coupling's effect on the formation energy.", "The hull is built from a list of measured and predicted phases of these elements, in the same method. Most of those were relaxed by a learned potential and then loosely by DFT, which in a few left the potential's cell as it was.", "In our tests the cohesive energies of 22 transition metals missed by 0.4 eV per atom on average, and a compound carries its elements' errors in proportion.", "The formation energy is relative to bcc Cs, bcc Li, fcc Cu and solid I₂.", "Our list of phases has no other structure of this formula, so none was compared.", "r²SCAN binds monovalent Cu in halides too weakly against divalent Cu and the metal, by 0.3 to 0.5 eV for each Cu atom in our tests against measurement. So it makes the real CuCl, CuBr and CuI unstable, and halides with less Cu too stable.", "r²SCAN+rVV10 puts Cu's and Ag's filled d levels too high, so such a compound's gap is typically 1 to 2 eV too narrow, and can close."], "structure": {"cell": {"a": 7.184, "b": 8.926, "c": 9.338}, "sites": [["Cs", "2a", 0, 0, 0], ["Li", "2c", 0, 0, 0.5], ["Cu", "4j", 0, 0.5, 0.1337], ["I", "8k", 0.2381, 0.1705, 0.3329]], "relaxed_in": "r²SCAN+rVV10", "before_relaxation": {"source": "a calculated one from the Alexandria database", "space_group": "I222", "cell": {"a": 7.23, "b": 9.368, "c": 9.838}, "sites": [["Cs", "2a", 0, 0, 0], ["Li", "2c", 0, 0, 0.5], ["Cu", "4j", 0, 0.5, 0.1307], ["I", "8k", 0.2381, 0.163, 0.3372]]}}, "values": {"formation_energy_eV_per_atom": -0.818, "energy_above_hull_meV_per_atom": 73, "cohesive_energy_eV_per_atom": 2.88, "band_gap_eV": 2.79, "gap_is_direct": false, "least_direct_gap_eV": 3.14, "density_g_per_cm3": 4.3, "volume_Å3_per_atom": 37.42, "magnetic_order": "none", "formation_energy_with_spin_orbit_eV_per_atom": -0.804, "band_gap_with_spin_orbit_eV": 2.78, "least_direct_gap_with_spin_orbit_eV": 3.09, "dimensions_of_bonding": 3, "is_polar": false, "nearest_neighbours_Å": {"Cu–I": 2.44, "Li–I": 2.77, "Cs–I": 3.82}, "neighbours": {"Cs": "8 I (4 at 3.82 and 4 at 3.86 Å)", "Li": "4 I at 2.77 Å [LiI₄ tetrahedron, angles 104 to 113°]", "Cu": "2 I at 2.44 Å and 1 Cu at 2.50 Å", "I": "1 Cu at 2.44 Å, 1 Li at 2.77 Å and 2 Cs at 3.82 and 3.86 Å"}, "shortest_distances_of_other_pairs_Å": {"Li–Cu": 3.8}, "lowest_mixture_of_other_formulas": [{"formula": "Cs3Cu2I5", "space_group": "Pnma", "share_of_atoms": 0.417, "formation_energy_eV_per_atom": -1.163, "structure_is_from": "the Materials Project"}, {"formula": "Cu4I5", "space_group": "I-4", "share_of_atoms": 0.3, "formation_energy_eV_per_atom": -0.215, "structure_is_from": "OQMD"}, {"formula": "LiI", "space_group": "Fm-3m", "share_of_atoms": 0.25, "formation_energy_eV_per_atom": -1.365, "structure_is_from": "the Materials Project"}, {"formula": "Cu", "share_of_atoms": 0.033}], "energy_above_that_mixture_meV_per_atom": 73}, "notes_on_the_results": {"notes": ["No moments survive from a start with parallel spins.", "The band gap is indirect, from the zone-boundary point k = (0, 0, 1) to Γ. The least direct gap lies at the zone-boundary point k = (0, 0, 1). Here k is in the reciprocal axes of the conventional cell."], "on_the_method": {"known_error": "On compounds with a large volume per atom in our tests, it missed measured formation enthalpies by 0.06 eV per atom and volumes by 1.7% on average. Its competing phases and elements may have used any of our builds. Put on one zero, their energies agreed within 0.13 meV per atom in nine of ten, but about one magnetic run in fifty ended in another state."}}, "run_times": {"relaxation_and_ground_state": ["The learned potential PET-MAD, first guess at the structure, which DFT may not use (8 atoms): 12 s on 4 vCPUs (Intel Xeon).", "Our DFT code, r²SCAN+rVV10 single point, 2 runs (8 atoms): 18 s (3×3×3 k-mesh) and 37 s (32 k-points, spin-polarised) on 4 vCPUs (Intel Xeon).", "Our DFT code, r²SCAN+rVV10 relaxation (8 atoms, 32 k-points, 7 steps): 47 s on 4 vCPUs (Intel Xeon).", "Our DFT code, r²SCAN+rVV10 relaxation (8 atoms, 144 k-points, 2 steps): 12 s on 16 vCPUs (Intel Xeon).", "Our DFT code, r²SCAN+rVV10 single point with band energies, 2 runs (8 atoms, 32 k-points): 13 s (bands at 14 k-points) and 26 s (bands at 52 k-points) on 4 vCPUs (Intel Xeon).", "Our DFT code, r²SCAN+rVV10+SOC single point with band energies (8 atoms, 3×3×3 k-mesh, bands at 10 k-points): 18 s on 16 vCPUs (Intel Xeon).", "Together these used 18 vCPU-minutes."]}}